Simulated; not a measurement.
{"formula": "V3Mo2B6", "space_group": "Cmmm", "property": "Bader charges", "method": {"name": "r²SCAN, with Bader's analysis of the density", "program": "our DFT code", "known_error": "In our tests on over 100 crystals, our DFT code's and VASP's mean charges of an element differed by 0.01 e in the median, and by about 0.3 e at most, in perchlorates, where our DFT code's match a calculation with all the electrons."}, "notes": ["Sites are numbered by element in the order of the structure's list, and are given only where an element's atoms differ by 0.05 e or more.", "A Bader charge is not an oxidation state: in a salt it's usually smaller, and in an alloy it also counts how the atoms share the space.", "Our own script averages the atoms' charges, and gives any maximum of the density on a bond between two like atoms of a non-metal or metalloid to those atoms.", "Electrons between the atoms, as in an electride, count as an atom's unless the density has a maximum there."], "values": {"mean_charges_e": {"V": 1.22, "Mo": 0.6, "B": -0.81}, "charges_of_unlike_sites_e": {"V1": 1.32, "V2": 1.16, "B1": -0.99, "B2": -0.77, "B3": -0.66}, "mean_basin_volumes_Å3": {"V": 8.5, "Mo": 12.9, "B": 8.2}}, "structure": {"cell": {"a": 3.018, "b": 21.65, "c": 3.079}, "sites": [["V", "2a", 0, 0, 0], ["V", "4j", 0, 0.1963, 0.5], ["Mo", "4i", 0, 0.3824, 0], ["B", "4i", 0, 0.2729, 0], ["B", "4j", 0, 0.0831, 0.5], ["B", "4j", 0, 0.4604, 0.5]], "relaxed_in": "r²SCAN", "starting_structure": "a calculated one, made by putting other elements into a structure from the Materials Project or the Crystallography Open Database and relaxing it with the learned potential PET-OMat"}, "ground_state": {"method": "r²SCAN", "program": "our DFT code", "energy_above_hull_meV_per_atom": 19, "magnetic_order": "none"}, "run_times": {"this_property": ["Our DFT code, r²SCAN single point with Bader charges (11 atoms, 1,040 k-points): 11 s on 16 vCPUs (AMD EPYC)."]}}